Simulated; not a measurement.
{"material": "amorphous Si₀.₉Al₀.₁O₁.₉₅ on InAlAs₂", "family": "amorphous insulators on silicon, germanium and other cubic channels", "design": {"channel": "InAlAs2", "host": "Si", "guest": "Al", "share": 0.1, "nitrogen": 0}, "what": "one periodic stack of amorphous Si₀.₉Al₀.₁O₁.₉₅ and InAlAs₂(001), with two interfaces", "formula": "Al30In24As40O119Si49", "method": "A stack is periodic, with two abrupt interfaces on InAlAs₂(001), and has no native oxide, interlayer, hydrogen or fixed charge. Both of the channel's faces end in Al and In. The insulator has just enough extra anions to take the electrons of the faces' cut bonds. The channel is an unstrained, ordered cell of eight atoms, and not a random alloy. The insulator was melted and quenched between the faces by the learned potential PET-MAD, with every mass set to 25 u, under restraints that keep the channel whole, its back bonds free of anions, the anions apart and the film unpolarised. Then r²SCAN relaxed it for up to about eight steps at one k-point, with the channel's inner planes held, and lined up the two sides by the potentials at their atoms. The insulator's edges are medians over 6 cells of the glass alone, which PET-MAD quenched and r²SCAN relaxed. They are from PBE0 with 1/ε∞ of exact exchange, in one snapshot of PET-MAD's zero-point and 300 K vibrations. The channel's edges are HSE06's at r²SCAN's lattice, with the valence edge raised as spin–orbit coupling raises r²SCAN's. The code is our DFT code, but for the channel's lattice and spin–orbit shift and the glass's ε∞, which are VASP's.", "check_against_measurements": {"summary": "This method failed its check, against internal photoemission from one group on 12 channels and photoemission from seven groups on silicon. Between channels, a change in the insulator's conduction edge over the channel's valence edge was 0.68 eV off (root mean square), where 0.5 was allowed and predicting no change gives 0.70. A change of insulator was 0.69 eV off for electrons, against 0.64, and 0.87 for holes, against 0.92. Without silica, both were about twice as far off as predicting no change. Against internal photoemission, the conduction edges of insulators other than silica lay 0.5 eV too low on silicon, on average, and 0.5 eV too high on germanium. Barriers for holes were 0.7 eV too high on average, and Al₂O₃'s and HfO₂'s on silicon 0.9 to 2.3 eV too high. Nine of the alloy channels weren't compared, SiGe among them. The channel's gap, which the barrier for electrons subtracts, is unchecked, as are the density, the permittivity and the bonds.", "properties": {}}, "caveats": ["The potential feels no long-range field, and it sets where the ions near the interface end up, and so the interface's dipole. Melting eight pairs again in r²SCAN moved their mean barriers by up to 0.7 eV, and the standard errors leave that out.", "A stack has a gap if r²SCAN gives it over 0.3 eV at its one k-point. The others are averaged in, and the mean is unsound if they are the majority.", "By our own rule, a cell is partly crystallised if its cations' strongest Bragg peak is over half a perfect crystal's. Glassy ones have 0.15 to 0.4 of it, and some lie between.", "The hybrid's gaps of these glasses can miss those of real films by about 2 eV either way. Silica's is 9.9 eV against a measured 8.9 (Afanas'ev and Stesmans, 2000)."], "this_stack": {"electron_barrier_ev": 3.933, "hole_barrier_ev": 4.021, "r2scan_gap_at_one_k_point_ev": 2.038}, "mean_of_all_stacks": {"electron_barrier_ev": 3.741, "hole_barrier_ev": 4.214, "percent_with_a_gap": 100.0}, "partly_crystallised": false, "strongest_bragg_peak_of_the_cations": 0.208, "mean_atom_of_the_channel_faces": {"bonds_to_insulator_anions": 1.938, "bonds_to_insulator_cations": 0.188, "bonds_along_the_face": 0.0, "share_with_under_four_bonds": 0.062}, "largest_force_left_ev_angstrom": 0.105, "quench_ps": 13.8, "structure_from_learned_potential": {"lattice_angstrom": [[11.771, 0.0, 0.0], [0.0, 11.771, 0.0], [0.0, 0.0, 34.142]], "sites_fractional": [["Al", 0.9816, 0.0077, 0.4429], ["In", 0.269, 0.2631, 0.4357], ["Al", 0.0012, 0.5348, 0.4284], ["In", 0.2424, 0.7389, 0.4211], ["Al", 0.5189, 0.0187, 0.4274], ["In", 0.7293, 0.2315, 0.4195], ["Al", 0.5263, 0.4577, 0.4459], ["In", 0.7238, 0.7007, 0.4215], ["As", 0.1197, 0.3847, 0.3934], ["As", 0.3772, 0.1236, 0.3874], ["As", 0.1024, 0.8849, 0.3914], ["As", 0.4018, 0.6136, 0.3927], ["As", 0.5985, 0.3696, 0.3822], ["As", 0.897, 0.1266, 0.3883], ["As", 0.6157, 0.8716, 0.3867], ["As", 0.8857, 0.6236, 0.378], ["Al", 0.0062, 0.2576, 0.3464], ["In", 0.2433, 0.9963, 0.3453], ["Al", 0.0032, 0.7581, 0.3434], ["In", 0.2544, 0.5026, 0.3463], ["Al", 0.4901, 0.2419, 0.3425], ["In", 0.7561, 0.9999, 0.3454], ["Al", 0.4963, 0.7485, 0.3452], ["In", 0.7427, 0.4902, 0.3424], ["As", 0.1142, 0.125, 0.3017], ["As", 0.3858, 0.375, 0.3017], ["As", 0.1142, 0.625, 0.3017], ["As", 0.3858, 0.875, 0.3017], ["As", 0.6142, 0.125, 0.3017], ["As", 0.8858, 0.375, 0.3017], ["As", 0.6142, 0.625, 0.3017], ["As", 0.8858, 0.875, 0.3017], ["Al", 0.0, 0.0, 0.2586], ["In", 0.25, 0.25, 0.2586], ["Al", 0.0, 0.5, 0.2586], ["In", 0.25, 0.75, 0.2586], ["Al", 0.5, 0.0, 0.2586], ["In", 0.75, 0.25, 0.2586], ["Al", 0.5, 0.5, 0.2586], ["In", 0.75, 0.75, 0.2586], ["As", 0.1142, 0.375, 0.2155], ["As", 0.3858, 0.125, 0.2155], ["As", 0.1142, 0.875, 0.2155], ["As", 0.3858, 0.625, 0.2155], ["As", 0.6142, 0.375, 0.2155], ["As", 0.8858, 0.125, 0.2155], ["As", 0.6142, 0.875, 0.2155], ["As", 0.8858, 0.625, 0.2155], ["Al", 0.0, 0.25, 0.1724], ["In", 0.25, 0.0, 0.1724], ["Al", 0.0, 0.75, 0.1724], ["In", 0.25, 0.5, 0.1724], ["Al", 0.5, 0.25, 0.1724], ["In", 0.75, 0.0, 0.1724], ["Al", 0.5, 0.75, 0.1724], ["In", 0.75, 0.5, 0.1724], ["As", 0.1142, 0.125, 0.1293], ["As", 0.3858, 0.375, 0.1293], ["As", 0.1142, 0.625, 0.1293], ["As", 0.3858, 0.875, 0.1293], ["As", 0.6142, 0.125, 0.1293], ["As", 0.8858, 0.375, 0.1293], ["As", 0.6142, 0.625, 0.1293], ["As", 0.8858, 0.875, 0.1293], ["Al", 0.9979, 0.0024, 0.0845], ["In", 0.2499, 0.2512, 0.0894], ["Al", 0.9979, 0.5025, 0.0865], ["In", 0.2409, 0.7586, 0.0853], ["Al", 0.4999, 0.9971, 0.0868], ["In", 0.7478, 0.2552, 0.0843], ["Al", 0.5048, 0.4958, 0.0875], ["In", 0.7436, 0.7566, 0.0842], ["As", 0.1206, 0.3758, 0.0457], ["As", 0.3813, 0.1246, 0.0484], ["As", 0.0998, 0.873, 0.0389], ["As", 0.3927, 0.6293, 0.0501], ["As", 0.6054, 0.373, 0.0392], ["As", 0.8915, 0.1394, 0.0399], ["As", 0.5968, 0.8736, 0.0396], ["As", 0.8876, 0.629, 0.0436], ["Al", 0.0385, 0.2426, 0.997], ["In", 0.2401, 0.011, 0.0054], ["Al", 0.9497, 0.7728, 0.9925], ["In", 0.274, 0.4936, 0.0091], ["Al", 0.477, 0.2364, 0.9984], ["In", 0.7552, 0.9939, 0.0061], ["Al", 0.4825, 0.7279, 0.9953], ["In", 0.7352, 0.5213, 0.0036], ["O", 0.3034, 0.8618, 0.9007], ["Si", 0.4945, 0.3327, 0.7766], ["O", 0.4801, 0.5388, 0.484], ["O", 0.0243, 0.345, 0.9619], ["Si", 0.658, 0.6219, 0.9303], ["O", 0.3442, 0.9411, 0.6702], ["Si", 0.4581, 0.9852, 0.5086], ["O", 0.0093, 0.2476, 0.5207], ["O", 0.5703, 0.9611, 0.5347], ["O", 0.218, 0.4651, 0.7108], ["O", 0.2813, 0.5838, 0.6089], ["Si", 0.849, 0.8488, 0.4863], ["O", 0.6951, 0.5009, 0.5931], ["Si", 0.846, 0.7828, 0.6889], ["O", 0.5266, 0.1569, 0.8883], ["O", 0.0666, 0.0734, 0.4764], ["Si", 0.0785, 0.7262, 0.4886], ["Si", 0.6784, 0.5925, 0.7133], ["O", 0.5097, 0.4669, 0.7915], ["O", 0.5771, 0.6432, 0.9695], ["O", 0.8334, 0.2992, 0.7148], ["O", 0.8714, 0.1965, 0.8777], ["Si", 0.0937, 0.4547, 0.6944], ["Si", 0.1756, 0.8801, 0.8867], ["Si", 0.4814, 0.5819, 0.7678], ["O", 0.6837, 0.5488, 0.6683], ["O", 0.6093, 0.6437, 0.5402], ["O", 0.3231, 0.1597, 0.5979], ["Al", 0.7312, 0.2471, 0.5227], ["Si", 0.6061, 0.1735, 0.9275], ["Si", 0.7956, 0.2409, 0.6721], ["Al", 0.0353, 0.7058, 0.8389], ["O", 0.4486, 0.3206, 0.4576], ["Si", 0.7748, 0.4538, 0.4737], ["Al", 0.577, 0.1017, 0.683], ["O", 0.941, 0.8104, 0.8256], ["O", 0.1141, 0.1266, 0.9741], ["O", 0.2099, 0.7722, 0.6421], ["O", 0.7259, 0.3364, 0.6473], ["Si", 0.8408, 0.0818, 0.902], ["O", 0.6762, 0.5115, 0.4453], ["O", 0.5707, 0.9683, 0.648], ["O", 0.8207, 0.3002, 0.5576], ["Si", 0.7429, 0.4689, 0.6361], ["Si", 0.1068, 0.9983, 0.8049], ["O", 0.79, 0.8877, 0.5265], ["O", 0.1624, 0.9324, 0.8431], ["O", 0.7638, 0.9411, 0.8052], ["O", 0.636, 0.9303, 0.8665], ["Si", 0.3767, 0.8936, 0.9398], ["O", 0.7753, 0.5789, 0.9493], ["O", 0.0823, 0.3428, 0.6671], ["O", 0.1299, 0.9215, 0.6889], ["O", 0.332, 0.7919, 0.7947], ["O", 0.1049, 0.9212, 0.7661], ["O", 0.5164, 0.9992, 0.7153], ["O", 0.4343, 0.5193, 0.5591], ["O", 0.8989, 0.4896, 0.46], ["Si", 0.4009, 0.5141, 0.6053], ["Si", 0.3443, 0.3977, 0.9361], ["Si", 0.5099, 0.7226, 0.6339], ["O", 0.2279, 0.7634, 0.5636], ["Si", 0.8827, 0.9323, 0.8297], ["O", 0.0519, 0.6513, 0.5255], ["Si", 0.1137, 0.1626, 0.5093], ["O", 0.0004, 0.4432, 0.7294], ["O", 0.5421, 0.5946, 0.7255], ["O", 0.3777, 0.3193, 0.9747], ["O", 0.3696, 0.7986, 0.9743], ["O", 0.0138, 0.3746, 0.8877], ["O", 0.4884, 0.1956, 0.6615], ["O", 0.0233, 0.6139, 0.5977], ["Si", 0.4627, 0.7982, 0.8114], ["O", 0.2034, 0.9702, 0.6124], ["O", 0.7697, 0.3123, 0.4735], ["Si", 0.6392, 0.9754, 0.8218], ["Si", 0.5566, 0.2103, 0.8446], ["Si", 0.9662, 0.5972, 0.6402], ["Si", 0.039, 0.6535, 0.9124], ["O", 0.9113, 0.2048, 0.6504], ["O", 0.6318, 0.7723, 0.6191], ["O", 0.0384, 0.2329, 0.7513], ["O", 0.5093, 0.8891, 0.9263], ["O", 0.1005, 0.5411, 0.93], ["O", 0.216, 0.2344, 0.4902], ["Si", 0.0304, 0.2573, 0.6354], ["O", 0.7793, 0.8851, 0.665], ["O", 0.6144, 0.2907, 0.7594], ["O", 0.5242, 0.6901, 0.7919], ["O", 0.9291, 0.0727, 0.9389], ["O", 0.7409, 0.1018, 0.527], ["O", 0.3333, 0.0131, 0.9558], ["Si", 0.0897, 0.4043, 0.9255], ["O", 0.1185, 0.7517, 0.8846], ["O", 0.8789, 0.4911, 0.637], ["O", 0.1772, 0.1138, 0.7962], ["O", 0.969, 0.4602, 0.5406], ["O", 0.7488, 0.7134, 0.7133], ["Si", 0.2203, 0.9057, 0.6537], ["O", 0.3339, 0.5235, 0.9545], ["Si", 0.2414, 0.6992, 0.7762], ["O", 0.8493, 0.9491, 0.4535], ["O", 0.4934, 0.5871, 0.6312], ["O", 0.4703, 0.934, 0.4647], ["O", 0.4071, 0.7146, 0.5191], ["O", 0.3908, 0.3875, 0.6197], ["O", 0.8415, 0.8628, 0.9861], ["O", 0.2195, 0.3565, 0.9212], ["O", 0.5317, 0.9139, 0.7999], ["O", 0.4768, 0.78, 0.8583], ["Si", 0.0883, 0.8477, 0.7266], ["O", 0.6109, 0.5231, 0.9011], ["O", 0.3976, 0.3439, 0.7444], ["O", 0.631, 0.1128, 0.8229], ["O", 0.794, 0.7305, 0.4737], ["O", 0.5874, 0.278, 0.516], ["O", 0.8386, 0.6394, 0.5563], ["O", 0.7176, 0.136, 0.6826], ["O", 0.8598, 0.3465, 0.7831], ["O", 0.1125, 0.9548, 0.9204], ["O", 0.5883, 0.1417, 0.4495], ["Si", 0.2013, 0.0993, 0.5951], ["Si", 0.9985, 0.2482, 0.8707], ["Si", 0.7054, 0.9828, 0.545], ["O", 0.4318, 0.1212, 0.5022], ["O", 0.968, 0.6201, 0.8741], ["Si", 0.5762, 0.3929, 0.8967], ["O", 0.4596, 0.25, 0.8137], ["O", 0.0875, 0.6454, 0.449], ["Si", 0.6835, 0.8975, 0.6307], ["O", 0.7189, 0.094, 0.9236], ["O", 0.3453, 0.9266, 0.5272], ["O", 0.0647, 0.5693, 0.6706], ["O", 0.3325, 0.5839, 0.7665], ["Al", 0.4014, 0.2462, 0.6275], ["O", 0.2016, 0.3476, 0.7872], ["O", 0.8575, 0.9705, 0.8752], ["O", 0.9537, 0.818, 0.7174], ["O", 0.6587, 0.7364, 0.9042], ["O", 0.0051, 0.7249, 0.9498], ["O", 0.1528, 0.1002, 0.5504], ["O", 0.9747, 0.026, 0.8146], ["Si", 0.4739, 0.9153, 0.6816], ["O", 0.1179, 0.1565, 0.6274], ["Si", 0.9522, 0.3288, 0.5535], ["O", 0.0178, 0.3222, 0.5945], ["Si", 0.9678, 0.5888, 0.5555], ["Al", 0.2787, 0.4243, 0.7534], ["O", 0.1785, 0.742, 0.7358], ["O", 0.7374, 0.4804, 0.5176], ["O", 0.6165, 0.3326, 0.8559], ["O", 0.4382, 0.3855, 0.9018], ["O", 0.1436, 0.6659, 0.8067], ["Si", 0.0656, 0.0791, 0.9316], ["O", 0.6341, 0.3107, 0.9303], ["O", 0.0351, 0.2545, 0.8264], ["O", 0.991, 0.8311, 0.4877], ["Si", 0.1208, 0.2395, 0.7904], ["Si", 0.277, 0.7201, 0.6055], ["Al", 0.7372, 0.3663, 0.7558], ["O", 0.8983, 0.7087, 0.6533], ["O", 0.7349, 0.5059, 0.7428], ["Si", 0.5701, 0.831, 0.8889], ["Si", 0.4841, 0.6013, 0.5253], ["O", 0.5544, 0.1433, 0.9697], ["O", 0.211, 0.7772, 0.4882], ["O", 0.4073, 0.7717, 0.6064], ["Si", 0.9422, 0.3293, 0.7464], ["O", 0.0855, 0.1632, 0.895], ["Si", 0.5122, 0.2189, 0.4835], ["Si", 0.3017, 0.7973, 0.5259], ["O", 0.4933, 0.7789, 0.6778], ["O", 0.7222, 0.9667, 0.5924], ["Si", 0.7195, 0.5698, 0.5529]]}, "structure_after_r2scan": {"lattice_angstrom": [[11.771, 0.0, 0.0], [0.0, 11.771, 0.0], [0.0, 0.0, 34.142]], "sites_fractional": [["Al", 0.9819, 0.9963, 0.4407], ["In", 0.2758, 0.2519, 0.4378], ["Al", 0.0074, 0.5251, 0.4298], ["In", 0.2463, 0.7383, 0.4207], ["Al", 0.522, 0.011, 0.4281], ["In", 0.7333, 0.2282, 0.4224], ["Al", 0.5432, 0.4251, 0.4534], ["In", 0.7601, 0.755, 0.4183], ["As", 0.1272, 0.3781, 0.3945], ["As", 0.3812, 0.118, 0.3881], ["As", 0.1028, 0.8798, 0.3913], ["As", 0.4051, 0.618, 0.3925], ["As", 0.5965, 0.3621, 0.3843], ["As", 0.8991, 0.1252, 0.3892], ["As", 0.6157, 0.8791, 0.3832], ["As", 0.889, 0.6197, 0.3801], ["Al", 0.0088, 0.2575, 0.3468], ["In", 0.2437, 0.9952, 0.3454], ["Al", 0.0022, 0.7531, 0.3431], ["In", 0.2574, 0.5055, 0.3473], ["Al", 0.4892, 0.2398, 0.3426], ["In", 0.7588, 0.0066, 0.3439], ["Al", 0.4942, 0.7469, 0.3444], ["In", 0.7398, 0.4894, 0.3447], ["As", 0.1142, 0.125, 0.3017], ["As", 0.3858, 0.375, 0.3017], ["As", 0.1142, 0.625, 0.3017], ["As", 0.3858, 0.875, 0.3017], ["As", 0.6142, 0.125, 0.3017], ["As", 0.8858, 0.375, 0.3017], ["As", 0.6142, 0.625, 0.3017], ["As", 0.8858, 0.875, 0.3017], ["Al", 0.0, 0.0, 0.2586], ["In", 0.25, 0.25, 0.2586], ["Al", 0.0, 0.5, 0.2586], ["In", 0.25, 0.75, 0.2586], ["Al", 0.5, 0.0, 0.2586], ["In", 0.75, 0.25, 0.2586], ["Al", 0.5, 0.5, 0.2586], ["In", 0.75, 0.75, 0.2586], ["As", 0.1142, 0.375, 0.2155], ["As", 0.3858, 0.125, 0.2155], ["As", 0.1142, 0.875, 0.2155], ["As", 0.3858, 0.625, 0.2155], ["As", 0.6142, 0.375, 0.2155], ["As", 0.8858, 0.125, 0.2155], ["As", 0.6142, 0.875, 0.2155], ["As", 0.8858, 0.625, 0.2155], ["Al", 0.0, 0.25, 0.1724], ["In", 0.25, 0.0, 0.1724], ["Al", 0.0, 0.75, 0.1724], ["In", 0.25, 0.5, 0.1724], ["Al", 0.5, 0.25, 0.1724], ["In", 0.75, 0.0, 0.1724], ["Al", 0.5, 0.75, 0.1724], ["In", 0.75, 0.5, 0.1724], ["As", 0.1142, 0.125, 0.1293], ["As", 0.3858, 0.375, 0.1293], ["As", 0.1142, 0.625, 0.1293], ["As", 0.3858, 0.875, 0.1293], ["As", 0.6142, 0.125, 0.1293], ["As", 0.8858, 0.375, 0.1293], ["As", 0.6142, 0.625, 0.1293], ["As", 0.8858, 0.875, 0.1293], ["Al", 0.9978, 0.0024, 0.0841], ["In", 0.2503, 0.2519, 0.0889], ["Al", 0.9988, 0.5013, 0.0864], ["In", 0.2404, 0.7595, 0.0859], ["Al", 0.5004, 0.996, 0.0871], ["In", 0.7478, 0.2549, 0.0846], ["Al", 0.5044, 0.4945, 0.0873], ["In", 0.7467, 0.7534, 0.0847], ["As", 0.12, 0.3756, 0.0446], ["As", 0.3838, 0.1239, 0.0488], ["As", 0.1006, 0.8721, 0.0387], ["As", 0.3915, 0.6305, 0.0508], ["As", 0.6055, 0.3703, 0.039], ["As", 0.8906, 0.1397, 0.0398], ["As", 0.5991, 0.8705, 0.0409], ["As", 0.8902, 0.6289, 0.0431], ["Al", 0.0358, 0.2413, 0.9968], ["In", 0.2423, 0.0113, 0.0059], ["Al", 0.9492, 0.7753, 0.9929], ["In", 0.2679, 0.5018, 0.0088], ["Al", 0.4842, 0.2283, 0.9983], ["In", 0.7514, 0.9955, 0.0065], ["Al", 0.4886, 0.7268, 0.9974], ["In", 0.7375, 0.5184, 0.0043], ["O", 0.3064, 0.8582, 0.9029], ["Si", 0.5088, 0.3322, 0.7812], ["O", 0.4876, 0.5251, 0.4835], ["O", 0.0179, 0.3433, 0.9617], ["Si", 0.659, 0.6166, 0.9321], ["O", 0.3542, 0.9191, 0.6708], ["Si", 0.4707, 0.9638, 0.5105], ["O", 0.0285, 0.2386, 0.5222], ["O", 0.5829, 0.9259, 0.5349], ["O", 0.2367, 0.4511, 0.7095], ["O", 0.2939, 0.5623, 0.6089], ["Si", 0.8629, 0.8238, 0.4891], ["O", 0.7079, 0.4936, 0.5957], ["Si", 0.8557, 0.7711, 0.6917], ["O", 0.5264, 0.1512, 0.8905], ["O", 0.0524, 0.053, 0.4795], ["Si", 0.0925, 0.7051, 0.4906], ["Si", 0.6881, 0.5869, 0.7166], ["O", 0.5172, 0.4657, 0.7972], ["O", 0.5845, 0.6391, 0.973], ["O", 0.8386, 0.2908, 0.7197], ["O", 0.8837, 0.1955, 0.8754], ["Si", 0.1129, 0.4339, 0.6931], ["Si", 0.1792, 0.8769, 0.8885], ["Si", 0.49, 0.5766, 0.7711], ["O", 0.6967, 0.5459, 0.6713], ["O", 0.6253, 0.6233, 0.5386], ["O", 0.309, 0.15, 0.6009], ["Al", 0.7489, 0.2266, 0.5253], ["Si", 0.6099, 0.1687, 0.9286], ["Si", 0.7984, 0.2358, 0.6766], ["Al", 0.04, 0.7016, 0.8401], ["O", 0.4538, 0.2983, 0.4631], ["Si", 0.7957, 0.4239, 0.4783], ["Al", 0.5827, 0.0841, 0.683], ["O", 0.9475, 0.8073, 0.8261], ["O", 0.1158, 0.126, 0.9751], ["O", 0.2214, 0.7495, 0.6433], ["O", 0.7293, 0.3325, 0.6523], ["Si", 0.8489, 0.0834, 0.9004], ["O", 0.6892, 0.4565, 0.4513], ["O", 0.5816, 0.9494, 0.6487], ["O", 0.839, 0.2691, 0.562], ["Si", 0.7528, 0.4626, 0.6393], ["Si", 0.1165, 0.9896, 0.8052], ["O", 0.8079, 0.8737, 0.5281], ["O", 0.1684, 0.9268, 0.8444], ["O", 0.7716, 0.9413, 0.805], ["O", 0.6477, 0.9207, 0.8667], ["Si", 0.3828, 0.8933, 0.9408], ["O", 0.7781, 0.5716, 0.949], ["O", 0.1061, 0.3158, 0.6687], ["O", 0.14, 0.9019, 0.6895], ["O", 0.3391, 0.7865, 0.795], ["O", 0.1161, 0.9093, 0.7672], ["O", 0.5249, 0.9807, 0.7156], ["O", 0.4499, 0.5038, 0.5592], ["O", 0.9143, 0.4723, 0.4632], ["Si", 0.4148, 0.4948, 0.605], ["Si", 0.3468, 0.3893, 0.9375], ["Si", 0.5215, 0.7021, 0.6349], ["O", 0.2396, 0.7428, 0.5647], ["Si", 0.8908, 0.9303, 0.8293], ["O", 0.0705, 0.6214, 0.5256], ["Si", 0.1162, 0.1374, 0.5106], ["O", 0.017, 0.4273, 0.7276], ["O", 0.5522, 0.5849, 0.7289], ["O", 0.3846, 0.305, 0.9732], ["O", 0.3785, 0.7971, 0.9748], ["O", 0.0219, 0.3735, 0.8872], ["O", 0.4883, 0.17, 0.6607], ["O", 0.0297, 0.6093, 0.5989], ["Si", 0.4688, 0.796, 0.8123], ["O", 0.2125, 0.9471, 0.6131], ["O", 0.8026, 0.2818, 0.4781], ["Si", 0.6471, 0.971, 0.8227], ["Si", 0.5599, 0.2046, 0.8471], ["Si", 0.9787, 0.5828, 0.6418], ["Si", 0.04, 0.6519, 0.9137], ["O", 0.9145, 0.2029, 0.6549], ["O", 0.6435, 0.7526, 0.6202], ["O", 0.0459, 0.2188, 0.7526], ["O", 0.5141, 0.8933, 0.9259], ["O", 0.1012, 0.5399, 0.9321], ["O", 0.2268, 0.1901, 0.4895], ["Si", 0.0385, 0.2356, 0.6384], ["O", 0.7914, 0.8697, 0.6654], ["O", 0.633, 0.2914, 0.7684], ["O", 0.5319, 0.6874, 0.7938], ["O", 0.9333, 0.0745, 0.9384], ["O", 0.7392, 0.0817, 0.5285], ["O", 0.3395, 0.0125, 0.9571], ["Si", 0.0895, 0.4032, 0.9268], ["O", 0.1209, 0.7492, 0.8864], ["O", 0.8899, 0.4777, 0.639], ["O", 0.1904, 0.1021, 0.7956], ["O", 0.9776, 0.4417, 0.5466], ["O", 0.7555, 0.7091, 0.7168], ["Si", 0.2302, 0.8834, 0.6544], ["O", 0.3431, 0.5156, 0.956], ["Si", 0.2493, 0.6904, 0.7783], ["O", 0.8605, 0.9129, 0.4511], ["O", 0.5051, 0.5666, 0.6323], ["O", 0.4754, 0.9239, 0.4651], ["O", 0.4217, 0.7003, 0.5204], ["O", 0.4067, 0.3671, 0.6183], ["O", 0.8409, 0.8653, 0.9867], ["O", 0.2185, 0.3537, 0.9249], ["O", 0.5387, 0.911, 0.8009], ["O", 0.4788, 0.78, 0.8593], ["Si", 0.0972, 0.8344, 0.7282], ["O", 0.6057, 0.5188, 0.904], ["O", 0.422, 0.3443, 0.7457], ["O", 0.636, 0.1077, 0.8259], ["O", 0.7966, 0.7128, 0.4746], ["O", 0.6077, 0.2686, 0.5154], ["O", 0.8517, 0.6257, 0.5548], ["O", 0.7197, 0.1299, 0.6856], ["O", 0.8825, 0.3499, 0.7859], ["O", 0.116, 0.9532, 0.9217], ["O", 0.5964, 0.1272, 0.4516], ["Si", 0.1953, 0.076, 0.5971], ["Si", 0.0116, 0.2465, 0.8702], ["Si", 0.7143, 0.9602, 0.5461], ["O", 0.4546, 0.1021, 0.5099], ["O", 0.971, 0.6171, 0.8751], ["Si", 0.5732, 0.3884, 0.8986], ["O", 0.4643, 0.246, 0.8161], ["O", 0.0971, 0.6349, 0.4489], ["Si", 0.6941, 0.878, 0.6316], ["O", 0.7259, 0.0985, 0.9206], ["O", 0.3561, 0.9091, 0.5292], ["O", 0.0834, 0.5458, 0.6682], ["O", 0.3414, 0.5763, 0.7685], ["Al", 0.4008, 0.2273, 0.6282], ["O", 0.218, 0.3334, 0.7839], ["O", 0.8665, 0.9704, 0.8746], ["O", 0.9615, 0.8087, 0.7205], ["O", 0.6571, 0.7313, 0.9064], ["O", 0.0037, 0.7248, 0.9505], ["O", 0.149, 0.0741, 0.5521], ["O", 0.9846, 0.0216, 0.8135], ["Si", 0.4841, 0.8957, 0.682], ["O", 0.1042, 0.1192, 0.6298], ["Si", 0.9677, 0.3086, 0.5571], ["O", 0.0369, 0.301, 0.5974], ["Si", 0.9802, 0.5731, 0.5569], ["Al", 0.2965, 0.415, 0.7524], ["O", 0.185, 0.7273, 0.7376], ["O", 0.7584, 0.4518, 0.5225], ["O", 0.6207, 0.3261, 0.8591], ["O", 0.4351, 0.3801, 0.9011], ["O", 0.1526, 0.6602, 0.8097], ["Si", 0.0702, 0.0784, 0.9323], ["O", 0.6276, 0.3073, 0.9333], ["O", 0.0579, 0.2506, 0.8272], ["O", 0.0008, 0.8054, 0.4929], ["Si", 0.1355, 0.2279, 0.7896], ["Si", 0.2888, 0.6987, 0.6064], ["Al", 0.7544, 0.3659, 0.7616], ["O", 0.9123, 0.6906, 0.6588], ["O", 0.7477, 0.503, 0.7463], ["Si", 0.5739, 0.8285, 0.8896], ["Si", 0.4976, 0.5858, 0.525], ["O", 0.5681, 0.132, 0.9719], ["O", 0.2224, 0.7609, 0.4898], ["O", 0.4188, 0.7509, 0.6075], ["Si", 0.9552, 0.3203, 0.7478], ["O", 0.0949, 0.162, 0.8961], ["Si", 0.5256, 0.1994, 0.4874], ["Si", 0.3135, 0.7794, 0.5273], ["O", 0.5056, 0.7595, 0.6787], ["O", 0.7321, 0.9474, 0.5934], ["Si", 0.7343, 0.5519, 0.5536]]}, "definitions": "The barrier for holes is the channel's valence edge less the insulator's, and that for electrons is the insulator's conduction edge less the channel's. By our own rule, the glass's valence edge passes over one filled level for every 20 anions, which in oxides usually puts it 0.2 to 0.7 eV under the highest, and with nitrogen can put it further. Its conduction edge passes over up to as many empty levels that are spread over fewer than ten atoms.", "run_times": ["r²SCAN and HSE06 on the channel's crystal in our DFT code (8 atoms): 322 s on 16 vCPUs (Intel Xeon).", "melt, quench and vibrations of the glass with PET-MAD, 6 runs (118 atoms): 2,426 to 2,746 s each on 4 vCPUs (AMD EPYC).", "r²SCAN relaxation of the glass in our DFT code, 6 runs (118 atoms): 82 to 181 s each on 16 vCPUs (AMD EPYC, Intel Xeon).", "levels of the glass in our DFT code, once with HSE06 and twice with dielectric-dependent PBE0, 6 runs (118 atoms): 219 to 574 s each on 16 vCPUs (AMD EPYC, Intel Xeon).", "melt and quench of the insulator on the channel with PET-MAD, 10 runs (262 atoms): 697 to 2,441 s each on 16 vCPUs (AMD EPYC, Intel Xeon).", "r²SCAN relaxation of the stack in our DFT code, 10 runs (262 atoms): 252 to 431 s each on 16 vCPUs (AMD EPYC, Intel Xeon)."]}